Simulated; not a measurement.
{"formula": "RhAuBi4", "space_group": "C2/c", "property": "relaxed structure and formation energy", "method": {"name": "r²SCAN+rVV10", "program": "dft"}, "notes": ["The hull is built from a list of measured and predicted phases of these elements, in the same method. Most of those were relaxed by a learned potential and then loosely by DFT, which in a few left the potential's cell as it was.", "In our tests the cohesive energies of 22 transition metals missed by 0.4 eV per atom on average, and a compound carries its elements' errors in proportion.", "Without spin–orbit coupling, which lowers free atoms of Tl, Pb, Bi and Po, the cohesive energy is too high.", "The states at the Fermi level are averaged over about 0.1 eV.", "A label such as Bi1 counts that element's sites, in the structure's order.", "The formation energy is relative to fcc Rh, fcc Au and rhombohedral Bi."], "structure": {"cell": {"a": 8.769, "b": 12.968, "c": 6.347, "beta": 119.22}, "sites": [["Rh", "4e", 0, 0.0097, 0.25], ["Au", "4e", 0, 0.373, 0.25], ["Bi", "8f", 0.1316, 0.1696, 0.5995], ["Bi", "8f", 0.2182, 0.4358, 0.814]], "relaxed_in": "r²SCAN+rVV10", "before_relaxation": {"source": "a calculated one from the Alexandria database", "space_group": "C2/c", "cell": {"a": 8.882, "b": 13.223, "c": 6.405, "beta": 119.69}, "sites": [["Rh", "4e", 0, 0.0062, 0.25], ["Au", "4e", 0, 0.3683, 0.25], ["Bi", "8f", 0.1236, 0.1705, 0.5879], ["Bi", "8f", 0.2148, 0.4373, 0.8049]]}}, "values": {"formation_energy_eV_per_atom": -0.039, "energy_above_hull_meV_per_atom": 79, "cohesive_energy_eV_per_atom": 3.34, "band_gap_eV": 0.0, "states_at_fermi_level_per_eV_per_atom": 0.4, "unenhanced_sommerfeld_coefficient_mJ_per_K2_per_mol_of_atoms": 0.93, "density_g_per_cm3": 11.98, "volume_Å3_per_atom": 26.25, "magnetic_order": "none", "formation_energy_with_spin_orbit_eV_per_atom": 0.005, "band_gap_with_spin_orbit_eV": 0.0, "states_at_fermi_level_with_spin_orbit_per_eV_per_atom": 0.37, "dimensions_of_bonding": 3, "is_polar": false, "nearest_neighbours_Å": {"Rh–Bi": 2.78, "Au–Bi": 2.94}, "neighbours": {"Rh": "8 Bi at 2.78 to 2.95 Å and 2 Rh at 3.18 Å", "Au": "8 Bi at 2.94 to 3.27 Å", "Bi1": "2 Rh at 2.84 and 2.95 Å, 2 Au at 2.94 and 3.27 Å and 1 Bi at 3.24 Å", "Bi2": "2 Rh at 2.78 and 2.83 Å, 2 Au at 3.04 and 3.23 Å and 1 Bi at 3.24 Å"}, "lowest_mixture_of_other_formulas": [{"formula": "AuBi2", "space_group": "Pa-3", "share_of_atoms": 0.5, "formation_energy_eV_per_atom": -0.003, "structure_is_by_analogy": true}, {"formula": "RhBi2", "space_group": "P2_1/c", "share_of_atoms": 0.5, "formation_energy_eV_per_atom": -0.232, "structure_is_from": "the Materials Project"}], "energy_above_that_mixture_meV_per_atom": 79}, "notes_on_the_results": {"notes": ["DFT reaches this structure both by itself and after a learned potential has taken the relaxation's first steps. No distortion of lower symmetry was looked for, except any that an order of spins or orbitals brings, so the crystal may be unstable against one.", "The values with spin–orbit coupling rest on a further run, with no atom moved. All the others leave it out. In our tests on four compounds of Pb, formation energies lay 0.12 eV per atom below measured enthalpies on average without the coupling, and 0.03 below with it. The coupling's change in the states at the Fermi level is only rough, above all near a band's edge, since its tetrahedra aren't corrected for the bands' curvature.", "Another structure of this formula, one from Alexandria in space group P4/mmm, lies 49 meV per atom below the crystal. That structure has a formation energy of −0.088 eV per atom and 26.4 Å³ per atom, and is listed with 6 atoms in its primitive cell. On its own mesh of k-points, that structure's gap is zero in r²SCAN+rVV10.", "No lower state came from starting with parallel or opposed spins."], "on_the_method": {"known_error": "On compounds with a large volume per atom in our tests, it missed measured formation enthalpies by 0.06 eV per atom and volumes by 1.7% on average. Its competing phases and elements may have used any of our builds. Put on one zero, their energies agreed within 0.13 meV per atom in nine of ten, but about one magnetic run in fifty ended in another state."}}, "run_times": {"relaxation_and_ground_state": ["The learned potential PET-MAD, first guess at the structure, which DFT may not use (12 atoms): 18 s on 4 vCPUs (AMD EPYC).", "r²SCAN+rVV10 single point, 2 runs (12 atoms, 36 k-points, spin-polarised): 30 to 35 s each on 4 vCPUs (Intel Xeon).", "r²SCAN+rVV10 single point, 12 runs: from 8 s (12 atoms, 120 k-points, light settings) to 67 s (24 atoms, 64 k-points, spin-polarised, light settings) on 16 vCPUs, summing to 4.9 min.", "r²SCAN+rVV10 relaxation, 4 runs (12 atoms): from 16 s (54 k-points, 7 steps) to 79 s (320 k-points, 6 steps) on 16 vCPUs (Intel Xeon), summing to 2.7 min.", "r²SCAN+rVV10 single point with band energies (12 atoms, 150 k-points, bands at 215 k-points): 27 s on 16 vCPUs (Intel Xeon).", "r²SCAN+rVV10 single point with density of states (12 atoms, 75 k-points, 600-point k-mesh for the density of states): 29 s on 16 vCPUs (Intel Xeon).", "r²SCAN+rVV10+SOC single point with density of states (12 atoms, 75 k-points, 600-point k-mesh for the density of states): 84 s on 16 vCPUs (Intel Xeon).", "Together these used 2.7 vCPU-hours."]}}